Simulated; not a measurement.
{"formula": "CrRu3Al2", "space_group": "Cmmm", "property": "relaxed structure and formation energy", "method": {"name": "r²SCAN", "program": "dft", "known_error": "On magnetic metals in our tests, it missed measured formation enthalpies by 0.08 eV per atom and volumes by 2% on average. Its competing phases and elements may have used any of our builds. Put on one zero, their energies agreed within 0.13 meV per atom in nine of ten, but about one magnetic run in fifty ended in another state."}, "notes": ["A learned potential took the relaxation's first steps, and DFT finished it. No distortion of lower symmetry was looked for, except any that an order of spins or orbitals brings, so the crystal may be unstable against one.", "The hull is built from a list of measured and predicted phases of these elements, in the same method. Most of those were relaxed by a learned potential and then loosely by DFT, which in a few left the potential's cell as it was.", "In our tests the cohesive energies of 22 transition metals missed by 0.4 eV per atom on average, and a compound carries its elements' errors in proportion.", "The states at the Fermi level are averaged over about 0.1 eV.", "A label such as Ru1 counts that element's sites, in the structure's order.", "The formation energy is relative to antiferromagnetic bcc Cr, hcp Ru and fcc Al.", "Our list of phases has no other structure of this formula, so none was compared.", "r²SCAN puts the magnetic metals Cr, Fe and Co too low in energy beside many of their compounds, so one that has been made can seem unstable, most of all where that element is among its competing phases. In our tests, the formation energies of CoSb, Co₂P, Zr₂Co, HfCo₂, FeGe, FeSi and Cr₃Si lay about 0.1 to 0.2 eV per atom above measured ones, but those of Pt's alloys with Cr or Fe (CrPt₃, FePt, FePt₃ and Fe₃Pt) lay about as far below.", "r²SCAN can give a metal moments that are too large, or that the real one lacks, and can choose the wrong order."], "caution": "Some of these results are doubtful; see the notes after them.", "values": {"formation_energy_eV_per_atom": -0.496, "energy_above_hull_meV_per_atom": 0, "cohesive_energy_eV_per_atom": 5.42, "band_gap_eV": 0.0, "states_at_fermi_level_per_eV_per_atom": 0.52, "unenhanced_sommerfeld_coefficient_mJ_per_K2_per_mol_of_atoms": 1.23, "density_g_per_cm3": 8.64, "volume_Å3_per_atom": 13.11, "magnetic_order": "ferromagnetic", "kind_of_order_is_decided_in_this_method": false, "net_moment_μB_per_formula_unit": 1.05, "dimensions_of_bonding": 3, "is_polar": false, "nearest_neighbours_Å": {"Cr–Ru": 2.55, "Ru–Al": 2.57}, "neighbours": {"Cr": "8 Ru (2 at 2.55, 4 at 2.56 and 2 at 2.57 Å), 2 Cr at 2.95 Å and 4 Al (2 at 2.96 and 2 at 3.00 Å)", "Ru1": "6 Al (2 at 2.57 and 4 at 2.58 Å), 2 Cr at 2.57 Å and 6 Ru (5 at 2.97 and 1 at 3.02 Å)", "Ru2": "3 Cr (1 at 2.55 and 2 at 2.56 Å), 5 Al (1 at 2.57, 3 at 2.58 and 1 at 2.60 Å) and 6 Ru at 2.93 to 3.04 Å", "Al1": "8 Ru (4 at 2.57 and 4 at 2.58 Å), 4 Cr at 2.96 Å and 2 Al at 3.00 Å", "Al2": "8 Ru (4 at 2.58 and 4 at 2.60 Å) and 6 Al (4 at 2.96 and 2 at 3.00 Å)", "Al3": "8 Ru (2 at 2.57 and 6 at 2.58 Å), 4 Al (2 at 2.95 and 2 at 2.96 Å) and 2 Cr at 3.00 Å"}, "lowest_mixture_of_other_formulas": [{"formula": "CrRu6Al5", "space_group": "Cmmm", "share_of_atoms": 0.5, "formation_energy_eV_per_atom": -0.602, "structure_is_from": "Alexandria"}, {"formula": "Ru2CrAl", "space_group": "P4/mmm", "share_of_atoms": 0.5, "formation_energy_eV_per_atom": -0.374, "structure_is_from": "OQMD"}], "energy_above_that_mixture_meV_per_atom": -9}, "structure": {"cell": {"a": 4.182, "b": 12.552, "c": 5.993}, "sites": [["Cr", "4i", 0, 0.1669, 0], ["Ru", "4k", 0, 0, 0.248], ["Ru", "8n", 0, 0.332, 0.2468], ["Al", "2b", 0.5, 0, 0], ["Al", "2c", 0.5, 0, 0.5], ["Al", "4j", 0, 0.167, 0.5]], "relaxed_in": "r²SCAN", "before_relaxation": {"source": "a guess, made by putting other elements into another crystal's structure, and relaxing or resizing it with learned potentials", "space_group": "Cmmm", "cell": {"a": 4.2, "b": 12.608, "c": 5.969}, "sites": [["Cr", "4i", 0, 0.1709, 0], ["Ru", "4k", 0, 0, 0.2496], ["Ru", "8n", 0, 0.3323, 0.2478], ["Al", "2b", 0.5, 0, 0], ["Al", "2c", 0.5, 0, 0.5], ["Al", "4j", 0, 0.1667, 0.5]]}}, "notes_on_the_results": {"notes": ["The relaxed crystal is itself among the listed phases, one built by analogy with a form of CrFe₃Al₂.", "The magnetic order is undecided, since the lowest states are too close to rank with confidence."]}, "run_times": {"relaxation_and_ground_state": ["The learned potential PET-OMat, first guess at the structure, which DFT may not use (12 atoms): 7 s on 4 vCPUs (Intel Xeon).", "r²SCAN single point, 5 runs (12 atoms): from 10 s (192 k-points, light settings) to 31 s (192 k-points, spin-polarised, light settings) on 4 vCPUs (AMD EPYC), summing to 89 s.", "r²SCAN single point, 20 runs (spin-polarised): from 10 s (24 atoms, 96 k-points, light settings) to 67 s (24 atoms, 288 k-points) on 16 vCPUs (AMD EPYC), summing to 6.3 min.", "r²SCAN relaxation, 4 runs (spin-polarised): from 15 s (12 atoms, 270 k-points, 5 steps) to 69 s (24 atoms, 144 k-points, 7 steps) on 16 vCPUs (AMD EPYC), summing to 2.5 min.", "r²SCAN single point, 2 runs (12 atoms, spin-polarised, light settings): 47 s (200 k-points) and 51 s (192 k-points) on 4 vCPUs (AMD EPYC).", "r²SCAN single point with band energies (12 atoms, 576 k-points, bands at 244 k-points, spin-polarised): 28 s on 16 vCPUs (AMD EPYC).", "Together these used 2.7 vCPU-hours."]}}